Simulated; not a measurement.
{"material": "amorphous Nd₀.₇Hf₀.₃O₁.₆₅ on GaN", "family": "amorphous insulators on GaN and silicon carbide", "design": {"channel": "GaN", "host": "Nd", "guest": "Hf", "share": 0.3, "nitrogen": 0}, "what": "one cell of amorphous Nd₀.₇Hf₀.₃O₁.₆₅", "formula": "Hf11Nd26O61", "method": "Quenched from the melt with the learned potential PET-MAD, which also gave the vibrations, and relaxed with its cell in r²SCAN (our DFT code). The gap with vibrations is from one snapshot, so its difference from the gap at rest is noisy. A gap is at Γ. It passes over one filled level for every 20 anions, and up to as many empty ones that are spread over fewer than ten atoms. The optical permittivity is from r²SCAN in VASP.", "check_against_measurements": {"summary": "Barriers for holes were compared with 18 photoemission values from three groups, mostly of simple oxides on GaN. A change of insulator within one group's values was 0.63 eV off, against 1.03 eV for predicting no change, but among the metal oxides alone it was hardly better than predicting no change. Barriers for electrons failed the same check (1.6 eV off, no better than no change), and oxynitrides, the interface's own dipole and the other properties are unchecked.", "properties": {"barrier for holes": {"bar": "missed, with an error in a change of 0.63 eV, where 0.5 was allowed and predicting no change gives 1.03", "least_change_taken_as_resolved": "0.65 eV"}}, "failed": {"barrier for electrons": "an error in a change of 1.63 eV, against a bar of 0.50 and 1.60 for predicting no change"}}, "known_limit": "Against 12 measured cases on GaN and SiC, ten of this method's conduction edges were within about 0.8 eV, as often high as low. MgO's was about 3 eV too low, and that of an oxide of Al and Ti 1.5 eV too high. So a change in the barrier for electrons between insulators was no better than predicting none. Where our DFT code holds a lanthanide's 4f shell in the core, it uses pslibrary's PAW files with an added f projector. That projector was set by agreement with VASP, so a repeat in VASP isn't wholly independent.", "caveats": ["The learned potential treated Nd as La. DFT has Nd with its 4f shell in the core, so the edges leave out any 4f levels.", "By our own rule, a cell is partly crystallised if its cations' strongest Bragg peak is over half a perfect crystal's. Glassy ones have 0.15 to 0.4 of it, and some lie between.", "The hybrid's gaps of these glasses can miss those of real films by about 2 eV either way. Silica's is 9.9 eV against a measured 8.9 (Afanas'ev and Stesmans, 2000), and MgO's barriers on GaN are 2.3 eV for holes and 0.1 for electrons, against a measured 1.2 and 2.8 (Supardan and colleagues, 2019)."], "quench_ps": 13.8, "partly_crystallised": false, "density_g_cm3": 7.447, "optical_permittivity_zz": 4.215, "gap_ev": {"r2scan": 4.09, "hse06": 5.032, "dielectric_dependent_pbe0": 5.655, "dielectric_dependent_pbe0_with_vibrations": 5.221}, "cations": {"Hf": {"anions_around": 5.727, "median_bond_angstrom": 2.064}, "Nd": {"anions_around": 7.0, "median_bond_angstrom": 2.454}}, "largest_force_left_ev_angstrom": 0.037, "structure_from_learned_potential": {"lattice_angstrom": [[11.613, 0.0, 0.0], [0.0, 11.613, 0.0], [0.0, 0.0, 11.613]], "sites_fractional": [["O", 0.7094, 0.0709, 0.1246], ["Hf", 0.1011, 0.9299, 0.0912], ["Hf", 0.0254, 0.9862, 0.3707], ["O", 0.1553, 0.9426, 0.9273], ["Nd", 0.5508, 0.9561, 0.5124], ["Nd", 0.355, 0.5153, 0.8105], ["O", 0.4588, 0.1433, 0.6029], ["O", 0.5283, 0.9504, 0.7342], ["Nd", 0.1455, 0.5667, 0.0279], ["O", 0.1527, 0.0993, 0.4111], ["O", 0.5437, 0.5098, 0.9259], ["O", 0.8172, 0.2865, 0.1559], ["O", 0.1719, 0.3811, 0.8983], ["O", 0.4812, 0.1382, 0.128], ["Nd", 0.6726, 0.515, 0.757], ["Nd", 0.9632, 0.6389, 0.2687], ["O", 0.7557, 0.3961, 0.8964], ["O", 0.9264, 0.1952, 0.9382], ["O", 0.1718, 0.1027, 0.1192], ["Hf", 0.5535, 0.0132, 0.0197], ["O", 0.1941, 0.6588, 0.8228], ["Nd", 0.551, 0.7214, 0.9703], ["O", 0.7917, 0.6818, 0.1399], ["O", 0.3697, 0.2367, 0.4073], ["O", 0.4408, 0.8933, 0.9612], ["O", 0.9686, 0.5982, 0.9206], ["O", 0.4541, 0.1272, 0.8937], ["O", 0.5873, 0.4156, 0.1498], ["O", 0.2125, 0.9528, 0.6439], ["Nd", 0.1053, 0.4972, 0.5231], ["O", 0.0256, 0.4754, 0.7108], ["Nd", 0.8837, 0.772, 0.5443], ["O", 0.0019, 0.4663, 0.1373], ["Nd", 0.9876, 0.2873, 0.2398], ["O", 0.6926, 0.3022, 0.4273], ["O", 0.9842, 0.2017, 0.6811], ["O", 0.2114, 0.3467, 0.6306], ["Nd", 0.8105, 0.2476, 0.7746], ["Hf", 0.3069, 0.564, 0.3319], ["O", 0.1321, 0.5469, 0.3348], ["Nd", 0.2576, 0.1509, 0.5726], ["Nd", 0.7174, 0.8866, 0.7679], ["Hf", 0.8321, 0.0692, 0.9928], ["O", 0.4845, 0.4825, 0.6581], ["Nd", 0.2281, 0.8078, 0.4913], ["Nd", 0.7501, 0.9132, 0.241], ["O", 0.5537, 0.9004, 0.1606], ["Nd", 0.8189, 0.4717, 0.0657], ["O", 0.0823, 0.6955, 0.5945], ["O", 0.305, 0.7292, 0.3029], ["Nd", 0.5079, 0.3418, 0.5162], ["Nd", 0.3432, 0.8571, 0.7873], ["O", 0.49, 0.6512, 0.1686], ["O", 0.916, 0.0985, 0.3135], ["O", 0.2943, 0.4716, 0.1836], ["O", 0.4583, 0.693, 0.7768], ["Nd", 0.6491, 0.2215, 0.2435], ["Hf", 0.0391, 0.6411, 0.7625], ["O", 0.3891, 0.3555, 0.9864], ["Nd", 0.0512, 0.0074, 0.7554], ["O", 0.6773, 0.1126, 0.9013], ["O", 0.8785, 0.9721, 0.8589], ["Nd", 0.3131, 0.1037, 0.2719], ["O", 0.9438, 0.3263, 0.4301], ["Hf", 0.8103, 0.4426, 0.4696], ["O", 0.4634, 0.5041, 0.3846], ["Nd", 0.6351, 0.5754, 0.2923], ["Hf", 0.5497, 0.1246, 0.7457], ["O", 0.9266, 0.7755, 0.7499], ["Hf", 0.4545, 0.8108, 0.263], ["Nd", 0.2683, 0.1929, 0.9634], ["Nd", 0.8768, 0.7701, 0.9722], ["O", 0.3998, 0.9463, 0.3594], ["O", 0.1895, 0.1648, 0.7832], ["O", 0.3987, 0.8238, 0.5728], ["O", 0.6869, 0.8137, 0.583], ["Hf", 0.4329, 0.4926, 0.0878], ["O", 0.3447, 0.6047, 0.9906], ["O", 0.9194, 0.5829, 0.472], ["Nd", 0.5009, 0.6558, 0.56], ["O", 0.5768, 0.7707, 0.3696], ["O", 0.6897, 0.8929, 0.9788], ["O", 0.7152, 0.6889, 0.8535], ["O", 0.6714, 0.5481, 0.4976], ["Hf", 0.101, 0.3187, 0.7554], ["O", 0.144, 0.9171, 0.2635], ["O", 0.9648, 0.9716, 0.5359], ["O", 0.8126, 0.4902, 0.2912], ["O", 0.0621, 0.7546, 0.0912], ["Nd", 0.5775, 0.3012, 0.9618], ["O", 0.7938, 0.3907, 0.635], ["O", 0.5916, 0.294, 0.7573], ["Nd", 0.8325, 0.1511, 0.5006], ["O", 0.9193, 0.833, 0.3477], ["O", 0.706, 0.0905, 0.6553], ["O", 0.9302, 0.9587, 0.0939], ["O", 0.2891, 0.6037, 0.5057], ["O", 0.6852, 0.045, 0.3808]]}, "structure_after_r2scan": {"lattice_angstrom": [[11.486, -0.594, 0.056], [-0.594, 11.096, -0.002], [0.056, -0.002, 11.736]], "sites_fractional": [["O", 0.7096, 0.0758, 0.1206], ["Hf", 0.0894, 0.9443, 0.098], ["Hf", 0.0188, 0.9804, 0.3813], ["O", 0.136, 0.9697, 0.9362], ["Nd", 0.5568, 0.955, 0.5134], ["Nd", 0.3494, 0.4964, 0.8095], ["O", 0.4519, 0.1336, 0.6074], ["O", 0.5329, 0.9449, 0.7379], ["Nd", 0.148, 0.5902, 0.0149], ["O", 0.1807, 0.0428, 0.4305], ["O", 0.539, 0.508, 0.9226], ["O", 0.8496, 0.2696, 0.1158], ["O", 0.1667, 0.4125, 0.9052], ["O", 0.4925, 0.1459, 0.1331], ["Nd", 0.6603, 0.5316, 0.7641], ["Nd", 0.9779, 0.6875, 0.2526], ["O", 0.7547, 0.4123, 0.8946], ["O", 0.9487, 0.2371, 0.8995], ["O", 0.2, 0.0929, 0.1413], ["Hf", 0.5518, 0.0131, 0.0207], ["O", 0.1887, 0.6736, 0.8203], ["Nd", 0.5354, 0.7233, 0.9642], ["O", 0.8003, 0.6796, 0.1452], ["O", 0.3646, 0.244, 0.4261], ["O", 0.4217, 0.8894, 0.9607], ["O", 0.9564, 0.604, 0.9224], ["O", 0.4619, 0.1206, 0.8936], ["O", 0.5944, 0.4089, 0.1386], ["O", 0.2132, 0.9479, 0.6544], ["Nd", 0.0995, 0.488, 0.5396], ["O", 0.0067, 0.4611, 0.7248], ["Nd", 0.8621, 0.7503, 0.537], ["O", 0.0194, 0.5062, 0.155], ["Nd", 0.9969, 0.3319, 0.2692], ["O", 0.6885, 0.2939, 0.4403], ["O", 0.9769, 0.191, 0.6695], ["O", 0.2124, 0.3636, 0.657], ["Nd", 0.8136, 0.2865, 0.7562], ["Hf", 0.3076, 0.5123, 0.3413], ["O", 0.1563, 0.414, 0.3687], ["Nd", 0.252, 0.1591, 0.5845], ["Nd", 0.7188, 0.9007, 0.768], ["Hf", 0.8425, 0.1144, 0.9965], ["O", 0.488, 0.4836, 0.654], ["Nd", 0.2301, 0.8189, 0.4945], ["Nd", 0.7337, 0.915, 0.2358], ["O", 0.5375, 0.8944, 0.1566], ["Nd", 0.8402, 0.4741, 0.0599], ["O", 0.0715, 0.6914, 0.5962], ["O", 0.2889, 0.6753, 0.2712], ["Nd", 0.5177, 0.3353, 0.5276], ["Nd", 0.3418, 0.8448, 0.7788], ["O", 0.5034, 0.6407, 0.1583], ["O", 0.9487, 0.1208, 0.3287], ["O", 0.3126, 0.417, 0.1938], ["O", 0.4543, 0.6859, 0.7764], ["Nd", 0.6763, 0.2365, 0.239], ["Hf", 0.0286, 0.6428, 0.7632], ["O", 0.3817, 0.3401, 0.9682], ["Nd", 0.039, 0.9999, 0.7488], ["O", 0.6931, 0.1366, 0.9], ["O", 0.8794, 0.9886, 0.8728], ["Nd", 0.3363, 0.1088, 0.2846], ["O", 0.9373, 0.3376, 0.4594], ["Hf", 0.807, 0.4516, 0.4605], ["O", 0.475, 0.4994, 0.3928], ["Nd", 0.645, 0.5756, 0.2753], ["Hf", 0.5523, 0.1256, 0.7429], ["O", 0.9289, 0.7865, 0.7515], ["Hf", 0.4406, 0.7887, 0.2594], ["Nd", 0.2771, 0.1532, 0.9612], ["Nd", 0.871, 0.7871, 0.9654], ["O", 0.3892, 0.9267, 0.356], ["O", 0.1863, 0.1668, 0.7895], ["O", 0.4011, 0.8222, 0.5751], ["O", 0.6775, 0.8119, 0.5888], ["Hf", 0.4287, 0.4761, 0.0826], ["O", 0.3451, 0.5944, 0.9938], ["O", 0.9418, 0.5879, 0.43], ["Nd", 0.4998, 0.6538, 0.5467], ["O", 0.5712, 0.7704, 0.3614], ["O", 0.6729, 0.8974, 0.9726], ["O", 0.7125, 0.7083, 0.8555], ["O", 0.6996, 0.5881, 0.4684], ["Hf", 0.0893, 0.3128, 0.7845], ["O", 0.1008, 0.8759, 0.2709], ["O", 0.9517, 0.9633, 0.5415], ["O", 0.7978, 0.4377, 0.2776], ["O", 0.0569, 0.7652, 0.0741], ["Nd", 0.5787, 0.3046, 0.958], ["O", 0.7865, 0.4468, 0.6318], ["O", 0.5974, 0.3044, 0.7474], ["Nd", 0.8436, 0.1476, 0.5048], ["O", 0.8808, 0.8365, 0.3544], ["O", 0.7064, 0.1017, 0.653], ["O", 0.9218, 0.9776, 0.0972], ["O", 0.2834, 0.6032, 0.4949], ["O", 0.6897, 0.0471, 0.3735]]}, "run_times": ["r²SCAN and HSE06 on the channel's crystal in our DFT code (4 atoms): 11 s on 16 vCPUs (Intel Xeon).", "melt, quench and vibrations of the glass with PET-MAD, 6 runs (98 atoms): 1,223 to 2,092 s each on 4 vCPUs (AMD EPYC, Intel Xeon).", "r²SCAN relaxation of the glass in our DFT code, 6 runs (98 atoms): 242 to 1,511 s each on 16 vCPUs (Intel Xeon).", "levels of the glass in our DFT code, once with HSE06 and twice with dielectric-dependent PBE0, 6 runs (98 atoms): 516 to 1,019 s each on 16 vCPUs (Intel Xeon).", "melt and quench of the insulator on the channel with PET-MAD, 10 runs (275 atoms): 570 to 1,276 s each on 16 vCPUs (AMD EPYC, Intel Xeon).", "r²SCAN relaxation of the stack in our DFT code, 10 runs (365 atoms): 674 to 1,473 s each on 16 vCPUs (Intel Xeon)."]}